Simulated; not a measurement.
{"formula": "C6H6NO8PrS", "space_group": "P-1", "property": "lattice thermal conductivity", "of": {"temperature_K": 300}, "method": {"name": "the phonons' Boltzmann equation with three-phonon, four-phonon and isotope scattering, and wave-like tunnelling between branches, on forces from r²SCAN+rVV10", "program": "Our DFT code, phono3py 4.13 and FourPhonon 1.3, with our own scripts for the force constants", "known_error": "In our test of r²SCAN near 300 K on 7 crystals with such strongly damped phonons, it was typically a factor of 1.4 from the measured value, and mostly too low. None of those was a metal or a magnet, or held hydrogen."}, "notes": ["The conductivity is a mean over directions, for the perfect lattice as it is at 0 K, whether or not that survives to this temperature.", "The force constants were fitted to the forces in 142 randomly displaced supercells, with Born charges found by perturbation theory in our DFT code with r²SCAN.", "The strongest bonds set the cubic forces' share, which says little of a loosely held atom.", "The carriers' medians are weighted by the heat that each mode carries, and that of the free path needn't be the product of the other two. These medians follow whichever modes still carry the heat, so more scattering can raise them.", "Branches are counted from the lowest at each wavevector.", "The phonons' mesh has 105 wavevectors, and a listed mode's share of the heat is that of all its equivalent wavevectors together. The modes nearest Γ also stand for the longer waves that the mesh misses, so their shares, and those of the lowest frequencies, depend on the mesh. The four-phonon rates are sampled at random, so the lifetime and share of a mode that is scattered mostly that way can be far off.", "Tunnelling between branches is in the conductivity, and is left out of the shares of the heat and of the medians.", "The 4f levels of Pr, which scatter phonons and hold heat in a real crystal, are left out.", "Hydrogen's zero-point motion is large, and its effect on the force constants is left out. In our test, r²SCAN gave LiH 1.5 times its measured conductivity, and NaH 3 times a pressed pellet's.", "An element's sites are numbered in the order in which the structure lists them.", "Wavevectors q are in the reciprocal axes of the conventional cell.", "Our tests of these vibrations against measurement had no crystal with a partly filled 4f shell in the core.", "The remaining notes are on the crystal's structure and ground state.", "Pr is calculated as trivalent, with its 4f electrons held in the core, so their moment and levels are left out. Its PAW file is pslibrary's, regenerated with an added f projector that was set by agreement with VASP.", "Pr's filled 4f level can really lie above the anions' bands, and narrow the gap greatly.", "The gap in r²SCAN+rVV10 is usually too narrow, unless a real 4f level lies inside it."], "caution": "Some of these results are doubtful; see the notes after them.", "values": {"conductivity_W_per_m_K": 1.9, "conductivity_by_axis_W_per_m_K": {"a": 2.1, "b": 1.9, "c": 1.8}, "principal_conductivities_W_per_m_K": [1.5, 1.8, 2.5], "isotopically_pure_conductivity_W_per_m_K": 1.9, "conductivity_in_100_nm_grains_W_per_m_K": 1.5, "conductivity_by_axis_within_one_100_nm_grain_W_per_m_K": {"a": 1.6, "b": 1.6, "c": 1.4}, "frequency_below_which_heat_is_carried_in_100_nm_grains_cm-1": {"50%": 51, "90%": 118}, "percent_of_heat_by_the_lowest_three_branches_in_100_nm_grains": 76, "lattice_thermal_diffusivity_mm2_per_s": 1.0, "isochoric_heat_capacity_MJ_per_m3_K": 1.89, "heat_carriers": {"median_free_path_nm": 22, "median_speed_km_per_s": 3.0, "median_lifetime_ps": 6.8, "percent_of_heat_capacity_that_carries_half_the_heat": 0.64}, "frequency_below_which_heat_is_carried_cm-1": {"50%": 47, "90%": 101}, "percent_of_heat_by_frequency_cm-1": {"0 to 20": 13, "20 to 40": 20, "40 to 60": 40, "60 to 80": 12, "80 to 100": 5, "100 to 120": 3, "120 to 140": 2, "over 140": 5}, "percent_of_heat_by_branch": {"1": 25, "2": 38, "3": 18, "4": 3, "5": 3, "6": 1, "7 to 138": 11}, "modes_that_carry_the_most_heat": [{"branch": 2, "at": "q = (1/7, 0, 0)", "equivalent_wavevectors": 2, "frequency_cm-1": 16, "speed_km_per_s": 3.5, "lifetime_ps": 52, "percent_of_heat": 8.6}, {"branch": 3, "at": "q = (1/7, 0, 0)", "equivalent_wavevectors": 2, "frequency_cm-1": 40, "speed_km_per_s": 5.2, "lifetime_ps": 13, "percent_of_heat": 4.7}, {"branch": 2, "at": "q = (0, 1/5, 0)", "equivalent_wavevectors": 2, "frequency_cm-1": 29, "speed_km_per_s": 3.3, "lifetime_ps": 16, "percent_of_heat": 3.6}, {"branch": 3, "at": "q = (0, 1/5, 0)", "equivalent_wavevectors": 2, "frequency_cm-1": 51, "speed_km_per_s": 4.8, "lifetime_ps": 7.3, "percent_of_heat": 3.3}, {"branch": 2, "at": "q = (1/7, 0, −1/3)", "equivalent_wavevectors": 2, "frequency_cm-1": 41, "speed_km_per_s": 4.0, "lifetime_ps": 9.8, "percent_of_heat": 3.1}, {"branch": 2, "at": "q = (1/7, 0, 1/3)", "equivalent_wavevectors": 2, "frequency_cm-1": 47, "speed_km_per_s": 4.6, "lifetime_ps": 6.7, "percent_of_heat": 2.5}, {"branch": 2, "at": "q = (2/7, 0, 0)", "equivalent_wavevectors": 2, "frequency_cm-1": 32, "speed_km_per_s": 3.3, "lifetime_ps": 14, "percent_of_heat": 1.9}, {"branch": 2, "at": "q = (1/7, 1/5, 0)", "equivalent_wavevectors": 2, "frequency_cm-1": 40, "speed_km_per_s": 3.9, "lifetime_ps": 8.3, "percent_of_heat": 1.9}], "heat_capacity_weighted_anharmonic_linewidth_percent_of_frequency": 4.3, "that_linewidth_without_four_phonon_scattering_percent": 1.7, "cubic_forces_at_classical_thermal_displacements_percent_of_harmonic": 13, "four_phonon_percent_of_heat_carrying_phonons_scattering": 17, "tunnelling_percent_of_conductivity": 20}, "structure": {"cell": {"a": 6.567, "b": 7.254, "c": 10.306, "alpha": 102.79, "beta": 93.67, "gamma": 91.84}, "sites": [["N", "2i", 0.1988, 0.1272, 0.1465], ["H", "2i", 0.1448, 0.4608, 0.7225], ["H", "2i", 0.1831, 0.8448, 0.1509], ["H", "2i", 0.2227, 0.407, 0.1376], ["H", "2i", 0.3112, 0.6104, 0.6977], ["H", "2i", 0.2946, 0.3261, 0.892], ["H", "2i", 0.2694, 0.7414, 0.9112], ["Pr", "2i", 0.3314, 0.2338, 0.4857], ["C", "2i", 0.2135, 0.9423, 0.0878], ["C", "2i", 0.2351, 0.2646, 0.0795], ["C", "2i", 0.2585, 0.8903, 0.9562], ["C", "2i", 0.273, 0.2165, 0.9469], ["C", "2i", 0.2838, 0.027, 0.8822], ["C", "2i", 0.3238, 0.9807, 0.7374], ["O", "2i", 0.0392, 0.7382, 0.4949], ["O", "2i", 0.1053, 0.6366, 0.262], ["O", "2i", 0.1403, 0.1741, 0.2676], ["O", "2i", 0.2865, 0.4781, 0.7015], ["O", "2i", 0.263, 0.0957, 0.6718], ["O", "2i", 0.3328, 0.8749, 0.4093], ["O", "2i", 0.3377, 0.5597, 0.4344], ["O", "2i", 0.4208, 0.8338, 0.6939], ["S", "2i", 0.1956, 0.7019, 0.3983]], "relaxed_in": "r²SCAN+rVV10", "starting_structure": "a measured one from the Crystallography Open Database"}, "ground_state": {"method": "r²SCAN+rVV10", "program": "our DFT code", "energy_above_hull_meV_per_atom": 206, "magnetic_order_without_4f_moments": "none"}, "notes_on_the_results": {"notes": ["The direction of the lowest principal value lies 34° from the normal to a and b.", "The conductivity would be 22% higher without four-phonon scattering, and unchanged in the relaxation-time approximation.", "Our own correction for the longest sound waves, which phono3py's mesh samples poorly, gives 16% of the conductivity.", "The grains' walls are taken to scatter every phonon. The conductivity in grains includes 0.38 W/(m K) of tunnelling, which was calculated again with the walls' scattering added to the modes' widths. The values by axis within one grain include tunnelling.", "Tunnelling isn't calculated again for the mean values without four-phonon scattering and with one isotope of each element, but is held at 0.38 W/(m K).", "By the fitted force constants, the lowest optical mode at Γ is 68 cm⁻¹, moving the atoms mostly along b, with 37% of its kinetic energy on C, 33% on O (13% on O3) and 13% on Pr; and the lowest mode of the waves that double the cell, at q = (0, 0, 1/2), is 21 cm⁻¹, moving the atoms mostly along a, with 46% of its kinetic energy on Pr, 38% on O and 10% on S. Under 40 cm⁻¹ the fit can be off by tens of cm⁻¹, and can hide a weak instability. A mode can be low because its atoms are heavy, so these shares needn't show which atom is held most loosely.", "At 300 K its phonons are strongly damped. Heat then also shifts their frequencies, which is left out, and can change the value by a third or more.", "The widths and the four-phonon share may be too high, and the conductivity too low, since the crystal has stiff bonds, with phonons up to 3510 cm⁻¹, and where such bonds swing, as in a molecular ion, this method can overstate four-phonon scattering.", "In its harmonic spectrum, by frozen waves, a mode at Γ or on the zone's boundary is too soft, beside the calculation's noise, to be sure of its frequency or that it's real."]}, "run_times": {"this_property": ["Drawing of randomly displaced supercells: 11 s on 4 vCPUs (AMD EPYC).", "Our DFT code, r²SCAN+rVV10 single point, 146 runs: from 6 s (138 atoms, 4 k-points) to 85 s (230 atoms, 4 k-points) on 16 vCPUs, summing to 71 min.", "Our DFT code, r²SCAN DFPT permittivity and Born charges with their ground state (46 atoms, 24 k-points, 192-point k-mesh for the field's response in a reduced basis): 7.3 min on 16 vCPUs (Intel Xeon).", "phono3py and FourPhonon, phonon Boltzmann transport with three-phonon scattering and randomly sampled four-phonon processes, after a fit of force constants to given forces (46 atoms, 105 three-phonon q-points): 95 min on 16 vCPUs (Intel Xeon).", "Together these used 46 vCPU-hours."]}}